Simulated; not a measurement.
{"property": "migration barrier, by several methods", "host": "MgO", "host_structure": "rock-salt", "defect": "interstitial Ag", "charge": 1, "unpaired_electrons": 0, "definition": "The highest point of the lowest path that was found on which the guest can travel without end in at least one direction, counted from the defect's lowest form (a form is a relaxed local minimum), at a fixed charge and spin. As for diffusion in equilibrium, the path needn't pass through that form, though a guest that starts there has to get out of it first. The guest may take a host atom's site while that atom stays beside it (within 3.3 Å for the lowest form, unless the path has a lower one, and about 4.7 Å on the way, or 0.3 Å more in the larger cell). It leaves out the energy to form the defect, and any trapping at others. That path is r²SCAN's, for travel in all three dimensions. A rough first look in r²SCAN tried the charges +2, +1 and 0. This one was taken as the lowest of those over part of the gap. It needn't be the stable one at a given Fermi level.", "in_every_method": "The structures are r²SCAN's, in fixed supercells on the host's r²SCAN lattice, and the other methods' values are at those. A method shares the doubts of those that it builds on. There is no zero-point, thermal or spin–orbit term, and the two functionals have no added dispersion term. The values are for supercells with no spin polarisation, and a state with opposite moments on two parts of the defect can be lower. A charged cell has a uniform background, and no correction, which would nearly cancel in a barrier.", "check_against_measurements": "The only measured barriers of interstitials in oxides were of H, Li and He in TiO₂, SnO₂ and In₂O₃. The methods agreed far better with each other than with those. The search can miss a lower form or path, which no later method would mend, and a measured barrier can include trapping or be along a harder direction.", "methods": [{"method": "r²SCAN", "program": "dft", "how": "Plane-wave PAW DFT, on the host's r²SCAN lattice, with the supercell fixed and all atoms free. Forms were relaxed from many starts and joined by climbing-image elastic bands, in r²SCAN at 420 eV, in 128 sites with one mean-value k-point. The search then went on from its low forms and hops in 250 sites with the Γ point. In all it took 77 relaxations and 60 bands in r²SCAN. r²SCAN's barrier is from single points on the deciding structures, at 520 eV with one mean-value k-point. Those runs were made earlier, and aren't among the times below.", "known_error": "It missed 5 measured barriers in oxides by 0.42 eV on average (at worst 1.16 too low).", "barrier_eV": 0.09}, {"method": "HSE06", "program": "dft", "how": "r²SCAN's value, plus the change from r²SCAN to HSE06 in self-consistent single points, in 128 sites at 520 eV with one mean-value k-point.", "known_error": "It missed 5 measured barriers in oxides by 0.44 eV on average (at worst 1.17 too low).", "barrier_eV": 0.12}, {"method": "RPA+ on r²SCAN's orbitals", "program": "dft", "how": "r²SCAN's value, plus the change from r²SCAN to exact exchange with random-phase correlation and a local short-range correction, evaluated once on r²SCAN's orbitals. That is for the whole cell of 128 sites at 500 eV, without the cores' correlation, at the one k-point (½, ½, 0).", "known_error": "It missed 5 measured barriers in oxides by 0.47 eV on average (at worst 1.16 too low). Another k-point moved its change by up to 0.24 eV in a test with a small gap, and by 0.03 or less in four others.", "barrier_eV": 0.12, "each_run_with_its_scf": ["38.9 minutes on 32 vCPUs, with 32 GiB", "40.4 minutes on 32 vCPUs, with 32 GiB"]}, {"method": "RPA+ on HSE06's orbitals", "program": "dft", "how": "HSE06's value, plus the change from HSE06 to exact exchange with random-phase correlation and a local short-range correction, evaluated once on HSE06's orbitals. That is for the whole cell of 128 sites at 500 eV, without the cores' correlation, at the one k-point (½, ½, 0).", "known_error": "It missed 5 measured barriers in oxides by 0.47 eV on average (at worst 1.16 too low). Other k-points moved its change by up to 0.05 eV in five hops in Si and Ge.", "barrier_eV": 0.12, "each_run_with_its_scf": ["64.5 minutes on 60 vCPUs, with 45 GiB", "30.1 minutes on 60 vCPUs, with 46 GiB"]}, {"method": "CCSD(T) embedded in RPA+", "program": "dft", "how": "The value in RPA+ on HSE06's orbitals, plus the change when coupled cluster with singles, doubles and perturbative triples replaces it for 50 electrons on and around 1 Ag, 2 O and 2 Mg, in the same cell and at the same k-point. It keeps about 8 to 11 virtual natural orbitals for each occupied one, with an MP2 correction for more. The rest of the crystal stays in RPA+.", "known_error": "It missed 5 measured barriers in oxides by 0.46 eV on average (at worst 1.13 too low). A larger region or more virtual orbitals moved it by up to 0.03 eV in five simple closed-shell hops.", "barrier_eV": 0.11, "each_run_with_its_scf_and_rpa": ["128.8 minutes on 60 vCPUs, with 45 GiB", "143.5 minutes on 60 vCPUs, with 46 GiB"]}], "warnings_in_those_runs": {"correlation_precision": "With these settings, the correlated method runs partly below double precision."}, "structures": {"about": "r²SCAN's places in the smaller cell, in Å, of the atoms near the change, at the minimum and then at the saddle, where like atoms are paired by nearness. The saddle needn't lie beside the minimum, so the arrows needn't show a single hop, and an atom's periodic image may be nearer to the guest than the place that is shown. A star marks CCSD(T)'s region.", "unit_cell_ang": [[4.204, 0.0, 0.0], [0.0, 4.204, 0.0], [0.0, 0.0, 4.204]], "supercell_ang": [[0.0, 8.409, 8.409], [8.409, 0.0, 8.409], [8.409, 8.409, 0.0]], "atoms": ["Ag* 0.00 0.00 0.00 → 0.02 0.56 0.02", "O* 1.36 0.63 -1.31 → 1.40 0.56 -1.35", "O* -1.31 0.63 1.36 → -1.36 0.55 1.40", "Mg* -1.45 0.82 -1.45 → -1.51 0.56 -1.51", "Mg* 1.46 0.78 1.46 → 1.55 0.56 1.55", "O -1.11 -1.60 -1.11 → -1.09 -1.49 -1.09", "O 1.14 -1.58 1.14 → 1.13 -1.49 1.13", "Mg 1.23 -1.68 -1.18 → 1.14 -1.55 -1.10", "Mg -1.18 -1.68 1.23 → -1.10 -1.55 1.14", "O 1.10 2.66 1.10 → 1.13 2.60 1.13", "O -1.06 2.68 -1.06 → -1.09 2.60 -1.09", "Mg 1.11 2.65 -1.06 → 1.14 2.66 -1.10", "Mg -1.06 2.65 1.11 → -1.10 2.66 1.14"]}, "run_times": ["r²SCAN single point, in the DFT code, 2 runs (129 atoms): 13 to 14 s each on 16 vCPUs (AMD EPYC).", "HSE06 single point, in the DFT code, 2 runs (129 atoms): 68 to 74 s each on 16 vCPUs (AMD EPYC).", "RPA+ single point on r²SCAN's orbitals, in the DFT code, 2 runs (129 atoms): 2,332 to 2,424 s each on 32 vCPUs (AMD EPYC).", "RPA+ single point on HSE06's orbitals, in the DFT code, 2 runs (129 atoms): 1,810 to 3,870 s each on 60 vCPUs (AMD EPYC, Intel Xeon).", "CCSD(T) within RPA+ single point on HSE06's orbitals, in the DFT code, 2 runs (129 atoms): 7,729 to 8,612 s each on 60 vCPUs (Intel Xeon)."]}